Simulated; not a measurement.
{"formula": "V2Ni3Pd", "space_group": "Pmm2", "property": "magnetic moments under pressure", "method": {"name": "r²SCAN, from cells of slightly less and more volume with the shape and atoms relaxed, at 0 K", "program": "dft", "known_error": "In our tests of r²SCAN on three strongly magnetic metals, the net moment's fall with pressure was within 12% of the measured one in two of them, but three times too small in YFe₂, and in 29 crystals whose d ln m/d ln V was 1 or more, another meta-GGA found no magnetic order in half, and typically differed by a factor of two in the rest."}, "caution": "Some of these results are doubtful; see the notes after them.", "structure": {"cell": {"a": 2.612, "b": 3.505, "c": 7.817}, "sites": [["V", "1a", 0, 0, 0], ["V", "1d", 0.5, 0.5, 0.4737], ["Ni", "1a", 0, 0, 0.3116], ["Ni", "1a", 0, 0, 0.6297], ["Ni", "1d", 0.5, 0.5, 0.1573], ["Pd", "1d", 0.5, 0.5, 0.8163]], "relaxed_in": "r²SCAN", "starting_structure": "a calculated one from the Open Quantum Materials Database"}, "values": {"log_moment_slope_with_log_volume": null, "hydrostatic_bulk_modulus_GPa": 219}, "ground_state": {"method": "r²SCAN", "program": "dft", "energy_above_hull_meV_per_atom": 37, "magnetic_order": "ferromagnetic", "kind_of_order_is_decided_in_this_method": false}, "notes_on_the_results": {"notes": ["With 2% less and more volume (steps of 0.02 in ln V), and the shape and atoms relaxed, in the same magnetic order, the pressure changes by +4.65 and −4.10 GPa, which is a bulk modulus of 219 GPa. Each 1% of volume changes a by 0.51%, b by 0.12% and c by 0.37%.", "The integral of the spin density's size, which is 0.06 μB per atom, changes by −48.22% when squeezed and by +82.05% when stretched. Those make no single slope, as where the spin state changes. The squeezed side alone gives a d ln m/d ln V of 24.11 and the stretched side 41.03, and neither counts as a result.", "Its elastic constants give a hydrostatic bulk modulus of 208 GPa instead, so the modulus and any slopes are rough.", "The remaining notes are on the crystal's structure and ground state.", "The magnetic order is undecided, since the lowest states are too close to rank with confidence. DFT often gives a metal weak moments that the real one lacks, so this one's may not be real."]}, "run_times": {"this_property": ["r²SCAN relaxation in a fixed cell, 10 runs (6 atoms, 1,200 k-points, spin-polarised): from 18 s (2 steps) to 75 s (3 steps) on 16 vCPUs, summing to 5.8 min."]}}